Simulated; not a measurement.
{"formula": "Pd3Te", "space_group": "I-4", "property": "electric field gradients and quadrupole couplings", "method": {"name": "r²SCAN", "program": "our DFT code", "known_error": "In our tests on 74 crystals, 83 quadrupole couplings of various elements lay typically 10% from the measured ones, and within 25% four times in five, though small ones can be far off."}, "notes": ["The gradients are for atoms at rest. Vzz is the tensor's principal value of largest size. A coupling is the size of eQVzz/h, for the isotope's tabulated quadrupole moment Q (Stone, IAEA, INDC(NDS)-0833, 2021). A site's number counts its element's sites in the structure's order.", "Spin–orbit coupling is left out, which can move the gradients at and beside Te. In our tests it moved some heavy elements' by next to nothing, and Bi's in Bi₂Se₃ by over half."], "caution": "Some of these results are doubtful; see the notes after them.", "structure": {"cell": {"a": 10.349, "c": 5.2}, "sites": [["Pd", "8g", 0.0303, 0.1391, 0.2248], ["Pd", "8g", 0.0722, 0.6114, 0.0382], ["Pd", "8g", 0.1791, 0.7217, 0.4783], ["Te", "8g", 0.0404, 0.2213, 0.722]], "relaxed_in": "r²SCAN", "starting_structure": "a calculated one from the Alexandria database"}, "values": {"sites": {"Pd1": {"Vzz_1e21_V_per_m2": 3.68, "asymmetry": 0.86, "Vzz_axis": "towards a neighbouring Te", "isotope": "105Pd", "quadrupole_coupling_size_MHz": 58.7, "highest_NQR_line_MHz": 15.9}, "Pd2": {"Vzz_1e21_V_per_m2": -4.62, "asymmetry": 0.9, "Vzz_axis": "at 89° to its shortest bond (to Te)", "isotope": "105Pd", "quadrupole_coupling_size_MHz": 73.8, "highest_NQR_line_MHz": 19.8}, "Pd3": {"Vzz_1e21_V_per_m2": -5.74, "asymmetry": 0.46, "Vzz_axis": "towards a neighbouring Pd", "isotope": "105Pd", "quadrupole_coupling_size_MHz": 91.6, "highest_NQR_line_MHz": 26.5}, "Te": {"Vzz_1e21_V_per_m2": 3.56, "asymmetry": 0.87}}}, "ground_state": {"method": "r²SCAN", "program": "our DFT code", "energy_above_hull_meV_per_atom": 35, "magnetic_order": "none"}, "notes_on_the_results": {"notes": ["By Löwdin's projections, Pd1's d orbitals hold 9.43 electrons, and dxy + dx²−y² − (dxz + dyz)/2 − dz² is +0.06, with z along the axis of Vzz; Pd2's d orbitals hold 9.42 electrons, and dxy + dx²−y² − (dxz + dyz)/2 − dz² is −0.14, with z along the axis of Vzz; Pd3's d orbitals hold 9.42 electrons, and dxy + dx²−y² − (dxz + dyz)/2 − dz² is −0.12, with z along the axis of Vzz. These counts move charge from anions to cations, so they compare only between sites with like neighbours, and to about 0.03 electron. A positive imbalance makes Vzz more positive, but uneven p orbitals, which aren't counted, often outweigh it.", "The gradient at Pd1, Pd2 and Pd3 is what is left of large parts that cancel. In our repeats of gradients over 0.3 × 10²¹ V/m² that passed our other checks, our DFT code's and VASP's sizes differed by over a quarter at 3 of 36 sites of Pd and 12 of 55 of Pt.", "At Te, a coarser mesh of k-points may change the gradient by up to a quarter, or by 0.04 × 10²¹ V/m² where it is small.", "Where the asymmetry is near 1, Vzz's sign and axis say little.", "The remaining notes are on the crystal's structure and ground state.", "Learned potentials relaxed some other structures of this formula and put them higher, and DFT didn't calculate them, so one may still be lower."]}, "run_times": {"this_property": ["Our DFT code, r²SCAN single point with electric field gradients, 2 runs (16 atoms): 37 s (648 k-points) and 47 s (320 k-points) on 16 vCPUs.", "Our DFT code, r²SCAN single point (16 atoms, 320 k-points): 36 s on 16 vCPUs (AMD EPYC).", "Together these used 32 vCPU-minutes."]}}